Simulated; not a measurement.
{"material": "amorphous Sb₄₈Ge₁₃Ga₈Te₃₁", "family": "selector and phase-change alloys", "design": {"base": "Sb", "second": "Te", "second_percent": 31, "third": "Ge", "third_percent": 13, "fourth": "Ga", "fourth_percent": 8}, "nominal_atomic_percent": {"Ga": 8.0, "Ge": 13.0, "Sb": 48.0, "Te": 31.0}, "method": "A learned potential (a NEP) cooled 6 melts of about 100 atoms (starting temperature 1200 K) at 0.7 K/ps, under 0.3 GPa, and another, PET-MAD, annealed them. r²SCAN+rVV10 then relaxed each glass's atoms and volume at 0 K. The melts were cooled under a load, which was chosen to bring six trial glasses near their measured densities. So fast a quench leaves more disorder than a real glass has, and the composition may really crystallise or unmix. The cells were relaxed in r²SCAN+rVV10 at one k-point, without spin, first by VASP and then more tightly by our DFT code, which moved a cell's atoms by up to 0.91 Å. The density, the neighbours, the spectrum and HSE06's levels are our DFT code's, of the cells as it left them. The moduli, the formation energy and any dielectric constant are VASP's, of the cells as VASP had left them. A cell counts as relaxed if no force is over 0.15 eV/Å. A learned potential proposes how the ions follow a strain or a field, and directions in which it slides are pinned. That can leave one cell's modulus a fifth too high. The moduli are Voigt's averages, an upper bound. Neighbours are counted within 0.4 Å of the sum of their covalent radii but not across four-membered rings, and their means are over the atoms. The mean bond length averages each kind of bond's median. The formation energy is from the elements' crystals and molecules, whose runs had their own cutoff and k-meshes, with no correction. The electrons' responses are plain r²SCAN's. The spectrum is our DFT code's, of independent electrons on a 2×2×2 mesh, with the empty bands raised by HSE06's shift. Tauc's line is fitted where α is 100,000 to 400,000 per cm. The index is at 1550 nm, from that spectrum alone. The index leaves out the defects' absorption, below the Tauc gap or under 0.25 eV in r²SCAN. A nearly gapless cell's index can be a fifth from the others'. In plain r²SCAN the mean gap of the cells is 0.41 eV at Γ, but 0.17 eV on the spectrum's mesh, so a gap at Γ can overstate a cell's band gap.", "check_against_measurements": {"summary": "Against measurements on chalcogenide films and glasses, this method's mean error, and its root-mean-square error in a change, were: density 3% low and 4% (32 cases, and 1 with no value); Young's modulus 14% low and 20% (32 cases); index 7% high and 11% (18 cases); dielectric constant κ 4% high and 24% (8 cases, and 2 with no value); Tauc gap 22% low and 29% (27 cases). Over amorphous materials of all sorts, they were 1% high and 2% for 50 bond lengths, and 1% high and 13% for 53 coordination numbers. Between like materials the Tauc gap did no better than predicting no change. There were too few cases to judge dielectric constant κ. No formation energy or thermal conductivity was compared. The check didn't have our DFT code's relaxation, spectra and levels, so the errors with those are untested.", "properties": {"density": {"bar": "met", "least_change_taken_as_resolved": "10%"}, "Young's modulus": {"bar": "missed, with an error in a change of 20%, against a bar of 13% and 44% for predicting no change", "least_change_taken_as_resolved": "22%"}, "refractive index": {"bar": "missed, with an error in a change of 11%, against a bar of 3.5% and 22% for predicting no change", "least_change_taken_as_resolved": "13%"}, "mean bond length": {"bar": "missed, with an error in a change of 2.7% among films, against a bar of 2% and 22% for predicting no change", "least_change_taken_as_resolved": "4%"}, "mean coordination number": {"bar": "missed, with an error in a change of 13% (15% among films), against a bar of 10% and 69% for predicting no change", "least_change_taken_as_resolved": "17%"}}, "failed": {"Tauc gap, between like materials": "an error in a change of 29%, against a bar of 9% and 24% for predicting no change"}}, "density_g_per_cm3": {"mean": 5.835, "standard_error": 0.026, "cells": 6}, "youngs_modulus_gpa": null, "refractive_index": {"mean": 5.222, "standard_error": 0.073, "cells": 6}, "tauc_gap_ev": {"mean": 0.394, "standard_error": 0.059, "cells": 6}, "mean_coordination": {"mean": 3.067, "standard_error": 0.012, "cells": 6}, "mean_bond_length_angstrom": {"mean": 2.781, "standard_error": 0.003, "cells": 6}, "formation_energy_ev_per_atom": {"mean": 0.028, "standard_error": 0.002, "cells": 6}, "reuss_lower_bound_on_youngs_modulus_gpa": null, "neighbours": {"Ga": {"Ge": {"number": 0.354, "median_distance_angstrom": 2.468}, "Sb": {"number": 0.792, "median_distance_angstrom": 2.682}, "Te": {"number": 2.854, "median_distance_angstrom": 2.648}}, "Ge": {"Ga": {"number": 0.218, "median_distance_angstrom": 2.468}, "Ge": {"number": 0.641, "median_distance_angstrom": 2.487}, "Sb": {"number": 1.795, "median_distance_angstrom": 2.689}, "Te": {"number": 1.154, "median_distance_angstrom": 2.67}}, "Sb": {"Ga": {"number": 0.132, "median_distance_angstrom": 2.682}, "Ge": {"number": 0.486, "median_distance_angstrom": 2.689}, "Sb": {"number": 1.84, "median_distance_angstrom": 2.909}, "Te": {"number": 0.722, "median_distance_angstrom": 2.892}}, "Te": {"Ga": {"number": 0.737, "median_distance_angstrom": 2.648}, "Ge": {"number": 0.484, "median_distance_angstrom": 2.67}, "Sb": {"number": 1.118, "median_distance_angstrom": 2.892}}}, "spectrum": {"note": "Near and below the gap it includes the defect states that so fast a quench leaves. There one cell's transition can dominate, and so coarse a mesh can exaggerate it. Points that those lowest transitions dominate are left out.", "photon_energy_ev": [0.9, 1.4, 1.9, 2.4, 2.9, 3.4], "epsilon_2": [12.14, 17.306, 20.321, 21.385, 20.63, 17.948]}, "each_cells_hse06_gap_between_levels_at_gamma_ev": [0.559, 0.543, 0.523, 0.69, 0.532, 0.566], "hse06_shift_of_the_spectrum_ev": 0.217, "each_cells_refractive_index": [5.369, 5.405, 5.216, 5.082, 4.973, 5.353], "notes_on_the_results": {"why_null": "Values of youngs_modulus_gpa and reuss_lower_bound_on_youngs_modulus_gpa that aren't known to be sound are left out.", "remarks": ["Cell 1 gave no response to a field. As VASP had left it, its gap in r²SCAN is under 0.25 eV, which is too narrow for a finite field.", "Cell 2 gave no response to a field. As VASP had left it, its gap in r²SCAN is under 0.25 eV, which is too narrow for a finite field.", "Cell 3 gave no response to a field. As VASP had left it, its gap in r²SCAN is under 0.25 eV on the spectrum's finer mesh, which is too narrow for a finite field, and its response is left out.", "Cell 4 gave no response to a field. The electrons didn't reach self-consistency.", "HSE06's highest filled and lowest empty levels at Γ may be a defect's.", "HSE06's shift is how much further apart it puts the six levels on each side of the gap, on average, than r²SCAN does.", "Tauc's line is fitted to the cells' mean r²SCAN spectrum of independent electrons, raised by HSE06's shift, where α is 100,000 to 400,000 cm⁻¹.", "The cells that have a spectrum have a mean density of 5.835 g/cm³.", "These cells' mean spectrum absorbs at the index's wavelength (α is about 90,000 cm⁻¹), so that figure is the real part."]}, "run_times": ["melt and quench on a learned NEP in LAMMPS, and an anneal on PET-MAD-S 1.6, 6 runs (100 atoms): 1,151 to 1,343 s each on 4 vCPUs (AMD EPYC).", "r²SCAN+rVV10 relaxation in our DFT code, 6 runs (100 atoms): 85 to 363 s each on 8 vCPUs (AMD EPYC, Intel Xeon).", "r²SCAN optical spectrum and HSE06 levels in our DFT code, 6 runs (100 atoms): 135 to 291 s each on 16 vCPUs (AMD EPYC, Intel Xeon)."]}